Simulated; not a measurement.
{"formula": "Fe5Ni4", "space_group": "I4/mmm", "property": "orbital make-up of the electronic states", "method": {"name": "r²SCAN, with Löwdin's projections of the states", "program": "our DFT code", "known_error": "In our tests on 61 crystals, our DFT code and VASP agreed within 0.05 eV on a centre and 1 point on a share nine times in ten, but another choice of orbitals often changes a share by 10 to 60% of itself, and typically moves a centre by 0.1 eV, or by 0.3 for an early metal's d and 0.7 for a metal's p."}, "notes": ["Our DFT code projects the states on free atoms' orbitals, made orthogonal by Löwdin's method, and our own script averages over energy, so counts and shares are approximate.", "A shell's centre is the mean energy of the middle 80% of its filled states, over all its element's atoms, and its marks are the means around their 10% and 90% points. Its count includes its share of the bonds, so a formally empty shell has one too.", "Energies are from the Fermi level, and states are counted down to −12 eV. A shell may have gaps between its marks, so its centre is a mean and needn't be a level. Weight in a distant band can pull a mark far out, and the centre too.", "Densities of states are of both spins, and are converged to about 5%, except beside narrow peaks and in dips. Those at the Fermi level are averaged over about 0.1 eV, so beside a steep edge they take in its tail.", "The rest of the states lies in shells that aren't named, such as most elements' outer s, or in no orbital, as between the atoms. Most metals' empty p shells aren't projected on, so their neighbours' counts and shares take in part of that weight.", "The remaining notes are on the crystal's structure and ground state.", "r²SCAN puts the magnetic metals Cr, Fe and Co too low in energy beside many of their compounds, so one that has been made can seem unstable, most of all where that element is among its competing phases.", "r²SCAN can give a metal moments that are too large, or that the real one lacks, and can choose the wrong order."], "structure": {"cell": {"a": 7.707, "c": 3.428}, "sites": [["Fe", "2a", 0, 0, 0], ["Fe", "8h", 0.3308, 0.3308, 0], ["Ni", "8i", 0.3374, 0, 0]], "relaxed_in": "r²SCAN", "starting_structure": "a calculated one from the Alexandria database"}, "values": {"filled_shells": {"Fe 3d": {"electrons_per_atom": 6.7, "centre_eV": -2.96, "lower_mark_eV": -5.0, "upper_mark_eV": -0.9}, "Ni 3d": {"electrons_per_atom": 8.8, "centre_eV": -2.38, "lower_mark_eV": -4.2, "upper_mark_eV": -0.9}}, "states_at_the_fermi_level_per_eV_per_atom": 0.75, "mean_states_per_eV_per_atom_in_ranges_from_the_fermi_level": {"−1.5 to 0 eV": 1.25, "−0.3 to 0 eV": 0.73, "0 to 0.3 eV": 0.82, "0 to 1.5 eV": 0.75}, "shares_at_the_fermi_level_percent": {"Fe 3d": 45, "Ni 3d": 41, "the rest": 14}, "states_at_the_fermi_level_per_eV_per_atom_of_its_element": {"Fe 3d": 0.61, "Ni 3d": 0.68}}, "ground_state": {"method": "r²SCAN", "program": "our DFT code", "energy_above_hull_meV_per_atom": 68, "magnetic_order": "ferromagnetic"}, "notes_on_the_results": {"notes": ["Within 1.5 eV of the Fermi level the density of states, per eV and atom and averaged over about 0.1 eV, is highest (2.59) at −1.40 eV. Within 1.5 eV of the Fermi level it is lowest (0.53) at +1.15 eV.", "The remaining notes are on the crystal's structure and ground state.", "Another structure of this formula, one from Alexandria in space group I4/mmm too but with its atoms arranged differently, lies 25 meV per atom below the crystal."]}, "run_times": {"this_property": ["Our DFT code, r²SCAN single point with density of states (9 atoms, 11×11×11 k-mesh, 21×21×21 k-mesh for the density of states, spin-polarised): 72 s on 16 vCPUs (AMD EPYC)."]}}